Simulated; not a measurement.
{"formula": "Sr3Al2As4", "space_group": "C2/c", "property": "barrier to an ion's migration", "of": {"ion": "Sr", "charge": 2, "mechanism": "vacancy", "path": "the easiest that leads in all three directions"}, "method": {"name": "r²SCAN+rVV10 in a supercell, on paths from nudged elastic bands in the learned potential PET-MAD", "program": "The DFT code, with UPET 0.3.1 and ASE 3.30 for the paths", "known_error": "For doubly charged ions in crystals without moments we have compared only four barriers with measurements, which plain r²SCAN missed by 0.1 to 0.3 eV, three of them too low."}, "notes": ["The barrier is the least energy, above the lowest form of one isolated vacancy, at which the hops that were found join into one network in three directions. The energy to make the vacancy, its binding to other defects, and zero-point motion are left out.", "The supercell has 72 atoms and repeats every 12.5 Å, with the crystal's lattice held. The vacancy is made by removing Sr²⁺, against a uniform background charge, so no polaron goes with it.", "The potential's own figures and the size corrections come from structures that the learned potential PET-MAD relaxed and DFT didn't. The potential was trained on r²SCAN, and has no notion of charge.", "Each energy has its own size correction, for the strain between the defect and its periodic copies, which the potential finds in a cell of 288 atoms. By a sum over point charges, the charge's interaction with its copies makes the barrier too high by about 0.4 eV divided by the static permittivity, which wasn't calculated.", "An element's sites are numbered in the order in which the structure lists them.", "The search follows a limited number of forms and hops, and can miss a lower path.", "Fixed settings of the search for hops, unless a run says otherwise: BFGS relaxes the defect's forms to 0.015 eV/Å or for 150 steps, whichever comes first. Each hop is first relaxed halfway along, in up to 5 of the roomiest ways past the atoms in between. Only hops that may bear on a barrier, and a few more, get a band, by one of those ways. Another way gets one only if its middle lies below that band's top, so a lower way can be missed. A band starts with 5 to 9 images between its ends, and has springs of 1 eV/Å² and the improved tangent. FIRE moves it to 0.3 eV/Å or for 25 steps, and then, with its top image climbing and looser limits for the others, to 0.04 eV/Å or for 80 steps. A band that passes a resting place is split there. A top image that hasn't settled is then moved on its own, by BFGS. A hop is given up if its ends relax to other places, if over 0.12 eV/Å is left on its top image, or if an atom jumps over 2.2 Å between images. In a larger cell BFGS relaxes each form and saddle to 0.01 eV/Å or for 110 steps, with a saddle kept from moving along its unstable mode, or along its band if none is found. It counts as lost there if its fastest atom's distance to one of its 4 nearest neighbours changes by over 0.3 Å. Any band still running 120 minutes into the search is stopped, and so is any relaxation at 180 minutes.", "Fixed settings of the denser bands in PET-MAD: up to 12 hops that still have no saddle, and may decide the easiest path or the barrier that was asked for, get such bands from two starts, and keep the lower. Those have 7 to 35 images between their ends, whatever number the run has set, and springs of 5 eV/Å². FIRE moves them whole for up to 250 steps, and only then do their top images climb, by BFGS. They are given up 220 minutes into the search, and in this potential the search's other two limits on time are 180 minutes longer than usual.", "Fixed settings of DFT's correction of a hop: it takes up to 10 quasi-Newton steps, which start from the potential's force constants and move no atom over 0.2 Å. They end once the next is predicted to change the energy by under 0.02 eV, or 0.06 after the last that is allowed, and that change is added. A saddle whose first forces reach 0.15 eV/Å (rms) is also tested by a step off it, if any step is left.", "The remaining notes are on the crystal's structure and ground state.", "The gap in r²SCAN+rVV10 is typically 20 to 30% too narrow, by our tests."], "caution": "Some of these results are doubtful; see the notes after them.", "values": {"barrier_in_all_three_directions_eV": 1.93, "hops_calculated_in_DFT": [{"between": "Sr2 and Sr2", "length_Å": 4.31, "saddle_above_the_lowest_form_eV": 1.93}], "energy_above_the_lowest_form_eV": {"Sr1": 0.0, "Sr2": 0.01}, "neighbours_of_the_moving_ion": {"at_the_limiting_saddle": "3 As at 2.77 to 3.21 Å and 2 Al at 3.18 to 3.70 Å", "nearest_other_atom_there": "Sr at 3.72 Å", "nearest_As_there_had_they_not_moved": "2.23 to 3.27 Å", "nearest_As_when_it_is_on_its_lattice_site": "6 at 3.06 to 3.53 Å"}, "size_correction_in_the_barrier_eV": -0.07, "by_the_learned_potential_alone": {"barrier_in_all_three_directions_eV": 1.78, "energies_along_the_limiting_hop_without_size_correction_eV": [0.03, 0.21, 0.82, 1.57, 1.85, 1.45, 0.81, 0.25, 0.02], "limiting_hop_bows_by_Å": 0.6}}, "structure": {"cell": {"a": 13.5, "b": 10.442, "c": 6.806, "beta": 90.48}, "sites": [["Sr", "4e", 0, 0.0982, 0.25], ["Sr", "8f", 0.1221, 0.3704, 0.5381], ["Al", "8f", 0.205, 0.1234, 0.9189], ["As", "8f", 0.116, 0.3245, 0.0245], ["As", "8f", 0.159, 0.0822, 0.5741]], "relaxed_in": "r²SCAN+rVV10", "starting_structure": "a calculated one from the Materials Project"}, "ground_state": {"method": "r²SCAN+rVV10", "program": "dft", "energy_above_hull_meV_per_atom": 0, "magnetic_order": "none"}, "notes_on_the_results": {"notes": ["As the potential relaxes it, without DFT, the vacancy is lowest at Sr1. It is as low at Sr2.", "The path also needs 2 other kinds of hop, with lower saddles, which this calculation left to the potential.", "On the potential's vacancy and saddle, r²SCAN+rVV10 found forces of 0.06 eV/Å (rms). Relaxing them in r²SCAN+rVV10 moved atoms by up to 0.06 Å. That took 1 step for the vacancy and 1 step for the saddle.", "Of 12 candidate hops, the potential has a finished band for 7. With no correction for the cell's size, it has the limiting hop's top at 1.85 eV. The lowest hops that this calculation left to the potential are one from Sr1 to Sr2, of 3.82 Å, with its top at 0.84 eV; one from Sr2 to Sr2, of 4.40 Å in the ac plane, at 1.03 eV; one from Sr1 to Sr1, of 3.97 Å in the bc plane, at 1.10 eV. Those with no finished band include one from Sr1 to Sr2, of 5.30 Å, whose roughly relaxed middle lies at 2.67 eV.", "The easiest path, which crosses the crystal along c, takes 0.95 eV, by a calculation that rests partly on structures which only the potential relaxed.", "In the supercell the potential has 1.03 eV for the saddle that limits its own easiest path, and on the same structures, with no atom moved, a second potential, PET-OMat, has 0.92 eV."]}, "run_times": {"this_property": ["The learned potential PET-MAD, relaxations and nudged elastic bands for a vacancy's hops, then single points of the smaller cell in PET-OMat (71 atoms, at least 7 paths, minima and saddles relaxed again with 287 atoms): 3.4 min on 16 vCPUs (AMD EPYC).", "The learned potential PET-MAD, finite-difference Hessian to precondition DFT's steps, 3 runs (71 atoms): 45 to 77 s each on 4 vCPUs (AMD EPYC), summing to 2.9 min.", "r²SCAN+rVV10 single point, 6 runs (71 atoms, 1 k-point, charged cell): 13 to 24 s each on 16 vCPUs, summing to 1.7 min.", "Together these used 93 vCPU-minutes."]}}